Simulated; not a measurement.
{"material": "amorphous Ga₀.₈Nd₀.₂O₁.₅ on monolayer WSe₂", "family": "amorphous insulators on monolayer channels", "design": {"channel": "WSe2", "host": "Ga", "guest": "Nd", "share": 0.2, "nitrogen": 0}, "what": "one cell of amorphous Ga₀.₈Nd₀.₂O₁.₅", "formula": "Ga37Nd9O69", "method": "Quenched from the melt with the learned potential PET-MAD, which also gave the vibrations, and relaxed with its cell in r²SCAN (our DFT code). The gap with vibrations is from one snapshot, so its difference from the gap at rest is noisy. A gap is at Γ. It passes over one filled level for every 20 anions, and up to as many empty ones that are spread over fewer than ten atoms. The optical permittivity is from r²SCAN in VASP.", "check_against_measurements": {"summary": "This method failed its check, against 20 barriers for holes by photoemission on MoS₂ and WS₂ of one or more layers. A change of insulator was 1.31 eV off (root mean square), where 0.5 was allowed and predicting no change gives 1.28. The values were 1.0 eV off, and the worst, one each of TiO₂ and ZnO, 2.5 eV. Three changes of channel on silica were 0.95 eV off, against 0.57. Six conduction edges by internal photoemission were from 0.4 eV too low to 1.4 eV too high. These figures are from before hydrogen was tethered to the anions in the melt. The channel's gap, which the barrier for electrons subtracts, is unchecked, as are the density, the permittivity and the bonds.", "properties": {}}, "known_limit": "Where our DFT code holds a lanthanide's 4f shell in the core, it uses pslibrary's PAW files with an added f projector. That projector was set by agreement with VASP, so a repeat in VASP isn't wholly independent.", "caveats": ["The learned potential treated Nd as La. DFT has Nd with its 4f shell in the core, so the edges leave out any 4f levels.", "By our own rule, a cell is partly crystallised if its cations' strongest Bragg peak is over half a perfect crystal's. Glassy ones have 0.15 to 0.4 of it, and some lie between.", "The hybrid's gaps of these glasses can miss those of real films by about 2 eV either way. Silica's is 9.9 eV against a measured 8.9 (Afanas'ev and Stesmans, 2000)."], "quench_ps": 14.7, "partly_crystallised": false, "density_g_cm3": 5.494, "optical_permittivity_zz": 3.519, "gap_ev": {"r2scan": 2.988, "hse06": 4.061, "dielectric_dependent_pbe0": 5.123, "dielectric_dependent_pbe0_with_vibrations": 4.817}, "cations": {"Ga": {"anions_around": 4.541, "median_bond_angstrom": 1.891}, "Nd": {"anions_around": 7.222, "median_bond_angstrom": 2.469}}, "largest_force_left_ev_angstrom": 0.03, "structure_from_learned_potential": {"lattice_angstrom": [[11.621, 0.0, 0.0], [0.0, 11.621, 0.0], [0.0, 0.0, 11.621]], "sites_fractional": [["Nd", 0.7329, 0.0645, 0.6011], ["Ga", 0.6209, 0.5458, 0.4092], ["Ga", 0.9787, 0.0679, 0.1664], ["Ga", 0.2141, 0.307, 0.9903], ["Ga", 0.6992, 0.3021, 0.4485], ["O", 0.276, 0.4093, 0.3587], ["O", 0.2999, 0.8639, 0.2623], ["O", 0.5042, 0.8322, 0.6212], ["Ga", 0.9419, 0.2364, 0.9356], ["Nd", 0.0534, 0.7688, 0.979], ["O", 0.3941, 0.3849, 0.6915], ["O", 0.7221, 0.4316, 0.3582], ["Ga", 0.5457, 0.2075, 0.1481], ["O", 0.5266, 0.0099, 0.5055], ["O", 0.3123, 0.2375, 0.8582], ["O", 0.3051, 0.4524, 0.9559], ["O", 0.5581, 0.252, 0.3956], ["O", 0.2232, 0.1544, 0.0452], ["O", 0.5528, 0.8339, 0.3151], ["Ga", 0.2279, 0.5456, 0.8525], ["O", 0.8206, 0.628, 0.9466], ["Ga", 0.4112, 0.5089, 0.5925], ["Ga", 0.4232, 0.3482, 0.3697], ["Ga", 0.9951, 0.2168, 0.6786], ["O", 0.4434, 0.0812, 0.2572], ["O", 0.9253, 0.3778, 0.4378], ["Nd", 0.2323, 0.1892, 0.2473], ["O", 0.8843, 0.9179, 0.9664], ["O", 0.5364, 0.2187, 0.9827], ["Ga", 0.5423, 0.7076, 0.1767], ["O", 0.8305, 0.505, 0.1778], ["Ga", 0.4348, 0.7378, 0.7379], ["Ga", 0.7781, 0.3991, 0.6698], ["O", 0.4706, 0.8474, 0.1009], ["O", 0.6884, 0.4351, 0.7966], ["O", 0.2976, 0.0478, 0.6315], ["O", 0.151, 0.6932, 0.1663], ["Ga", 0.8856, 0.4979, 0.3378], ["O", 0.8696, 0.6556, 0.3699], ["Ga", 0.02, 0.4381, 0.8306], ["O", 0.1505, 0.0099, 0.8354], ["Ga", 0.8153, 0.6448, 0.1043], ["O", 0.6828, 0.2922, 0.1811], ["Ga", 0.1569, 0.9163, 0.3214], ["Ga", 0.9517, 0.219, 0.4168], ["O", 0.4286, 0.3065, 0.2071], ["O", 0.3967, 0.6442, 0.1591], ["O", 0.7179, 0.2711, 0.6025], ["O", 0.9322, 0.7377, 0.1519], ["Ga", 0.7724, 0.1695, 0.2399], ["Ga", 0.4474, 0.9269, 0.2361], ["O", 0.5493, 0.0741, 0.7384], ["O", 0.3564, 0.8822, 0.7704], ["O", 0.8216, 0.9389, 0.7217], ["O", 0.4924, 0.4647, 0.4623], ["O", 0.1135, 0.0015, 0.189], ["Ga", 0.6565, 0.6297, 0.6304], ["Nd", 0.4981, 0.3879, 0.8825], ["O", 0.6193, 0.6844, 0.4822], ["O", 0.5145, 0.7619, 0.8755], ["O", 0.6663, 0.9932, 0.9369], ["O", 0.7369, 0.8935, 0.4841], ["O", 0.2826, 0.5811, 0.5394], ["O", 0.7759, 0.1697, 0.3995], ["O", 0.7263, 0.5055, 0.5667], ["Nd", 0.9344, 0.779, 0.6026], ["O", 0.3508, 0.2134, 0.4519], ["O", 0.1137, 0.2344, 0.4191], ["Ga", 0.1919, 0.6766, 0.6274], ["Ga", 0.2579, 0.3118, 0.7304], ["Ga", 0.4453, 0.9838, 0.6566], ["O", 0.6905, 0.7445, 0.1228], ["O", 0.2618, 0.8051, 0.9899], ["O", 0.0484, 0.6161, 0.6002], ["O", 0.937, 0.1374, 0.5579], ["O", 0.7642, 0.7097, 0.704], ["O", 0.0838, 0.2982, 0.8941], ["Ga", 0.5813, 0.844, 0.479], ["Ga", 0.9403, 0.9725, 0.8232], ["Ga", 0.7615, 0.4801, 0.9293], ["Ga", 0.293, 0.7631, 0.14], ["O", 0.66, 0.0832, 0.1596], ["O", 0.9327, 0.1385, 0.8053], ["O", 0.1596, 0.8299, 0.6071], ["Nd", 0.245, 0.5064, 0.1924], ["O", 0.8926, 0.1383, 0.0441], ["O", 0.0409, 0.8211, 0.3678], ["O", 0.5081, 0.5988, 0.688], ["O", 0.8898, 0.3876, 0.9287], ["O", 0.0781, 0.5716, 0.9037], ["O", 0.2191, 0.0305, 0.4031], ["O", 0.1612, 0.3467, 0.1332], ["Ga", 0.6774, 0.449, 0.182], ["Ga", 0.2176, 0.1402, 0.5155], ["Ga", 0.4724, 0.1198, 0.4115], ["Ga", 0.2652, 0.0871, 0.9119], ["O", 0.5949, 0.5712, 0.252], ["O", 0.9378, 0.3711, 0.7005], ["O", 0.0101, 0.8301, 0.7913], ["O", 0.9367, 0.1934, 0.256], ["O", 0.1665, 0.4441, 0.7403], ["O", 0.2862, 0.662, 0.7637], ["O", 0.8473, 0.984, 0.1959], ["Ga", 0.7729, 0.0165, 0.0505], ["Ga", 0.2129, 0.9314, 0.7125], ["O", 0.6348, 0.4707, 0.025], ["O", 0.4055, 0.0179, 0.9452], ["Ga", 0.4061, 0.8579, 0.9448], ["Nd", 0.1192, 0.4427, 0.4921], ["Ga", 0.5438, 0.0836, 0.8971], ["Ga", 0.0256, 0.6891, 0.2788], ["Nd", 0.7204, 0.8039, 0.8702], ["Nd", 0.7858, 0.8263, 0.3016], ["O", 0.1529, 0.2318, 0.6416], ["O", 0.0545, 0.5352, 0.3156]]}, "structure_after_r2scan": {"lattice_angstrom": [[11.047, -0.023, 0.234], [-0.023, 11.867, 0.152], [0.234, 0.152, 11.492]], "sites_fractional": [["Nd", 0.7415, 0.0651, 0.5985], ["Ga", 0.6232, 0.5531, 0.4063], ["Ga", 0.0173, 0.0653, 0.1417], ["Ga", 0.192, 0.3012, 0.9971], ["Ga", 0.7213, 0.3016, 0.439], ["O", 0.2863, 0.4203, 0.3629], ["O", 0.299, 0.8367, 0.2954], ["O", 0.5102, 0.8373, 0.6305], ["Ga", 0.9175, 0.2446, 0.9314], ["Nd", 0.0523, 0.7587, 0.9714], ["O", 0.4027, 0.3815, 0.7059], ["O", 0.7167, 0.4336, 0.3465], ["Ga", 0.5636, 0.21, 0.1464], ["O", 0.5434, 0.0159, 0.5127], ["O", 0.3016, 0.2359, 0.8785], ["O", 0.2966, 0.4521, 0.9586], ["O", 0.5718, 0.2503, 0.3882], ["O", 0.1507, 0.1394, 0.0425], ["O", 0.5723, 0.8524, 0.3273], ["Ga", 0.2262, 0.5455, 0.8519], ["O", 0.8145, 0.6386, 0.9397], ["Ga", 0.4184, 0.5046, 0.6015], ["Ga", 0.4304, 0.3442, 0.3737], ["Ga", 0.9881, 0.2231, 0.6781], ["O", 0.4268, 0.0664, 0.2712], ["O", 0.9106, 0.3649, 0.4288], ["Nd", 0.2317, 0.1768, 0.2596], ["O", 0.8954, 0.9163, 0.9586], ["O", 0.5485, 0.2157, 0.98], ["Ga", 0.5375, 0.6947, 0.1498], ["O", 0.8377, 0.5067, 0.163], ["Ga", 0.4333, 0.7407, 0.7457], ["Ga", 0.769, 0.3977, 0.6629], ["O", 0.456, 0.8451, 0.1123], ["O", 0.6751, 0.4437, 0.7912], ["O", 0.2927, 0.0395, 0.6319], ["O", 0.1471, 0.6805, 0.1676], ["Ga", 0.884, 0.4927, 0.3292], ["O", 0.8546, 0.6486, 0.3506], ["Ga", 0.0104, 0.4443, 0.8244], ["O", 0.131, 0.0276, 0.8204], ["Ga", 0.8137, 0.648, 0.1018], ["O", 0.707, 0.2947, 0.1659], ["Ga", 0.1537, 0.9093, 0.3445], ["Ga", 0.9643, 0.2114, 0.4098], ["O", 0.4351, 0.2959, 0.2068], ["O", 0.3874, 0.6386, 0.1321], ["O", 0.7186, 0.2684, 0.5979], ["O", 0.9312, 0.7442, 0.1453], ["Ga", 0.802, 0.1697, 0.2222], ["Ga", 0.4449, 0.9164, 0.2549], ["O", 0.5569, 0.0668, 0.7434], ["O", 0.3465, 0.8839, 0.78], ["O", 0.8377, 0.9408, 0.7198], ["O", 0.5017, 0.4569, 0.47], ["O", 0.1413, 0.9856, 0.2012], ["Ga", 0.663, 0.629, 0.6304], ["Nd", 0.491, 0.3824, 0.8949], ["O", 0.6165, 0.6859, 0.484], ["O", 0.5136, 0.7703, 0.8831], ["O", 0.6608, 0.9853, 0.9495], ["O", 0.7614, 0.8898, 0.4885], ["O", 0.2841, 0.5706, 0.545], ["O", 0.7923, 0.1657, 0.3878], ["O", 0.7343, 0.5099, 0.5591], ["Nd", 0.9375, 0.7904, 0.5908], ["O", 0.3541, 0.2064, 0.449], ["O", 0.1251, 0.2511, 0.4262], ["Ga", 0.1913, 0.676, 0.6197], ["Ga", 0.2556, 0.3136, 0.7432], ["Ga", 0.4458, 0.9845, 0.6616], ["O", 0.6884, 0.7521, 0.1128], ["O", 0.2455, 0.8199, 0.0015], ["O", 0.0401, 0.6192, 0.596], ["O", 0.9448, 0.1364, 0.5595], ["O", 0.768, 0.7153, 0.7006], ["O", 0.0703, 0.3066, 0.893], ["Ga", 0.5953, 0.8462, 0.4876], ["Ga", 0.9595, 0.9825, 0.8188], ["Ga", 0.7482, 0.4968, 0.9207], ["Ga", 0.2867, 0.7665, 0.15], ["O", 0.6672, 0.0845, 0.1693], ["O", 0.9105, 0.1488, 0.8048], ["O", 0.1788, 0.8263, 0.5823], ["Nd", 0.2439, 0.5015, 0.1931], ["O", 0.8814, 0.1453, 0.048], ["O", 0.0226, 0.8134, 0.3751], ["O", 0.5059, 0.6027, 0.6951], ["O", 0.8713, 0.3948, 0.9219], ["O", 0.0669, 0.5726, 0.9019], ["O", 0.1703, 0.0388, 0.4198], ["O", 0.1741, 0.334, 0.1455], ["Ga", 0.6776, 0.4473, 0.1787], ["Ga", 0.216, 0.1409, 0.5266], ["Ga", 0.487, 0.1178, 0.4092], ["Ga", 0.2409, 0.0851, 0.9178], ["O", 0.5895, 0.5744, 0.247], ["O", 0.937, 0.3762, 0.6904], ["O", 0.0438, 0.8399, 0.7758], ["O", 0.9764, 0.1814, 0.2469], ["O", 0.1675, 0.4479, 0.7386], ["O", 0.2769, 0.6693, 0.7661], ["O", 0.8722, 0.9821, 0.1861], ["Ga", 0.7791, 0.0112, 0.0524], ["Ga", 0.1964, 0.9158, 0.7121], ["O", 0.6191, 0.4777, 0.0267], ["O", 0.3901, 0.0248, 0.9535], ["Ga", 0.3975, 0.8671, 0.9486], ["Nd", 0.1174, 0.4454, 0.4966], ["Ga", 0.5435, 0.0823, 0.902], ["Ga", 0.0181, 0.6859, 0.2805], ["Nd", 0.7246, 0.8129, 0.8655], ["Nd", 0.7903, 0.8337, 0.2931], ["O", 0.1562, 0.2366, 0.65], ["O", 0.0558, 0.532, 0.3218]]}, "run_times": ["r²SCAN and HSE06 on the channel in our DFT code, 2 runs (3 to 12 atoms): 24 to 45 s each on 16 vCPUs (AMD EPYC, Intel Xeon).", "melt, quench and vibrations of the glass with PET-MAD, 6 runs (115 atoms): 2,088 to 3,039 s each on 4 vCPUs (AMD EPYC).", "r²SCAN relaxation of the glass in our DFT code, 6 runs (115 atoms): 258 to 354 s each on 16 vCPUs (AMD EPYC, Intel Xeon).", "levels of the glass in our DFT code, once with HSE06 and twice with dielectric-dependent PBE0, 6 runs (115 atoms): 352 to 759 s each on 16 vCPUs (AMD EPYC, Intel Xeon).", "melt and quench of the film with PET-MAD, 16 runs (147 atoms): 2,520 to 6,154 s each on 4 vCPUs (AMD EPYC).", "relaxation of the sheet on the film with PET-MAD and D3, 16 runs (183 atoms): 361 to 1,221 s each on 4 vCPUs (AMD EPYC, Intel Xeon).", "r²SCAN+rVV10 relaxation of the stack in our DFT code, 16 runs (183 atoms): 110 to 322 s each on 16 vCPUs (AMD EPYC, Intel Xeon)."]}